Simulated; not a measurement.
{"step": "cyclo[C(CHCH3)CHCHCHCH]* → cyclo[C(CHCH2)CHCHCHCH]* + H*", "face": "Ni(111)", "about": "Part of a network of reactions for the thermal atomic layer deposition of Ni on itself. The slab was cut from the crystal at rev-vdW-DF2's lattice (a = 3.497 Å), and is 6.1 Å thick, with its lowest 50% of atoms held. It's a magnet in rev-vdW-DF2, with up to 0.7 μB on an atom, and the learned potentials that proposed its structures take no spin. In rev-vdW-DF2's tests of this slab with Cl, CO and an adatom, a finer k-mesh than the energies' moved an energy of adsorption by up to 0.01 eV (0.8%), a wider cell (where the site was the same) by 0.007 eV (0.4%), and more held layers by 0.01 eV (0.6%), where the percentages are of those energies' mean size. r²SCAN+rVV10 makes the clean slab a stronger magnet than rev-vdW-DF2 does (0.81 μB an atom against 0.65), and can stand apart on it: counted from CH₄ and H₂, it puts a C atom 0.48 eV higher, against at most 0.13 on the pure metals without spin.", "method": "Plane-wave PAW DFT in our DFT code. rev-vdW-DF2 made the structures and vibrations, from starts that learned potentials proposed, and r²SCAN+rVV10, optB88-vdW and RPBE are single points on those structures. optB88-vdW is close kin to rev-vdW-DF2, so their agreement shows little, and RPBE has no dispersion, so it binds large fragments too weakly. A star marks what is adsorbed. Each fragment is alone in its cell on a clean face, where a film that grows is crowded and rough. Energies are electronic, with no zero-point energy unless they say so. The slab is Ni64, with its lowest 32 atoms held, in a cell of 0.85 nm² by 22.5 Å, with a dipole correction. Its k-mesh is 2×2 shifted for structures and 3×3 shifted for energies, which are extrapolated from a Gaussian smearing of 0.2 eV. Each energy had a search for lower electronic states. rev-vdW-DF2's also tested for a magnet, and the other methods have spin only where it found one. Wavenumbers are with the slab held still, so by the reduced mass the stretch of a bond to one of its atoms is too low, by up to about half where that atom is much the lighter. Reactants and products are each at their lowest found, and apart, from runs that aren't among those timed here. Free molecules and solids were relaxed in rev-vdW-DF2 too, in cells and meshes of their own, and each method has one cutoff for them and the slab. Atoms count as bonded within 1.22 times the sum of their covalent radii plus 0.1 Å, and hollows of different stacking aren't told apart.", "search": "The learned potential PET-MAD began 18 scans and 40 guesses with the bonds half made, and refined the lowest, which it also tried at 24 other places. Another learned potential climbed from 32 copies of the lowest tops. DFT tried 3 of the lowest paths, and a lower one may exist. Moves between sites and conformers are taken to be faster than the step. One calculator jumped between all these structures, which is the likely cause of any warning on its trajectory's energy.", "known_errors": ["Against 15 barriers of small molecules on Ru, Rh, Ir and NiAl, derived from measurements (three are those of functionals that match molecular beams, one of them RPBE), the mean absolute error was 0.41 eV (46% of the mean size) in rev-vdW-DF2, 0.50 (55%) in r²SCAN+rVV10, 0.35 (39%) in optB88-vdW and 0.16 (18%) in RPBE. On average rev-vdW-DF2 put the 7 from the gas 0.56 eV (77%) too low, the 5 splittings on the surface 0.29 eV (31%) too low and the 3 recombinations 0.28 eV (22%) too high. In rev-vdW-DF2, 29 differences between them of over 0.2 eV (0.87 on average) were 58% off, and 86% had the right sign. So rev-vdW-DF2 missed our pass mark (0.2 eV and 25%, with differences under 50% off and 85% right in sign). RPBE met it. Trends between faces are barely tested. No measured case had a halogen, a precursor or a large ligand, or was on Mo or a silicide.", "A random 162 steps were searched again on PET-MAD alone, about three times as hard and from another seed. In rev-vdW-DF2 its top was over 0.1 eV lower (about 14% of a typical barrier) in 24, and that much higher in 11. Only 10 of the lower ones were converged saddles that lead to the products, and those were at most 0.5 eV lower.", "As a test of the program alone, VASP made r²SCAN+rVV10 single points on the same structures for 1099 steps of smaller fragments without spin. Its barriers differed from our DFT code's by a mean 0.004 eV (0.6% of their mean size), and by at most 0.03."], "outcome": "The top is a saddle that was converged on DFT's forces, with a negative curvature along its mode. DFT relaxations from its two sides gave the structures before and after it. Those could stop at 0.05 eV/Å, so either may be a shelf and no true minimum.", "top_above_the_reactants_eV": {"rev-vdW-DF2": 0.54, "r²SCAN+rVV10": 0.45, "optB88-vdW": 0.68, "RPBE": 0.76, "range": "0.31 eV, 51% of their mean size (0.23 eV without RPBE)"}, "top_above_the_free_molecule_eV": {"rev-vdW-DF2": -2.29, "r²SCAN+rVV10": -2.55, "optB88-vdW": -2.02, "RPBE": -0.1, "range": "2.45 eV, 141% of their mean size (0.53 eV without RPBE)", "signs": "agree"}, "reaction_energy_eV": {"rev-vdW-DF2": -0.19, "r²SCAN+rVV10": -0.38, "optB88-vdW": -0.06, "RPBE": 0.11, "range": "0.49 eV, 265% of their mean size (0.32 eV without RPBE)", "signs": "differ, but only by RPBE's"}, "rates": {"about": "By transition-state theory, at kT/h over the highest in free energy of the top and the two sides, with no tunnelling, diffusion or count of equivalent paths. Where two fragments meet, a constant is per site, and is to be multiplied by both coverages. The adsorbate's atoms vibrate harmonically on a rigid slab, with imaginary modes and those under 50 cm⁻¹ raised to that, which understates the entropy of what is loosely bound.", "°C": [200, 300, 400], "forward": {"rev-vdW-DF2_zero_point_change_to_the_top_eV": -0.16, "rev-vdW-DF2_prefactor_over_the_top_at_300_°C_per_s": "4.5e+12", "log10_rate_constant_per_s": {"rev-vdW-DF2": [8.6, 9.3, 9.9], "r²SCAN+rVV10": [9.6, 10.1, 10.6], "optB88-vdW": [7.0, 8.1, 8.8], "RPBE": [6.2, 7.4, 8.2], "range": [3.4, 2.7, 2.4], "range_without_RPBE": [2.6, 2.0, 1.8]}}, "backward": {"rev-vdW-DF2_zero_point_change_to_the_top_eV": -0.01, "rev-vdW-DF2_prefactor_over_the_top_at_300_°C_per_s": "1.4e+13", "log10_rate_constant_per_s": {"rev-vdW-DF2": [5.4, 6.8, 7.8], "r²SCAN+rVV10": [4.4, 5.9, 7.1], "optB88-vdW": [5.2, 6.6, 7.7], "RPBE": [6.3, 7.5, 8.4], "range": [1.9, 1.6, 1.3], "range_without_RPBE": [1.0, 0.9, 0.7]}}, "from_the_gas": {"about": "Of an ideal gas that is trapped at every collision, and then either leaves or takes this step, on 15 sites a nm².", "collisions_per_site_and_s_at_10_Pa": [8400.0, 7600.0, 7100.0], "log10_chance_per_collision": {"rev-vdW-DF2": [0.0, 0.0, 0.0], "r²SCAN+rVV10": [0.0, 0.0, 0.0], "optB88-vdW": [0.0, 0.0, 0.0], "RPBE": [-3.5, -3.9, -4.1], "range": [3.5, 3.9, 4.1], "range_without_RPBE": [0.0, 0.0, 0.0]}}}, "in_rev-vdW-DF2": {"apart": {"cyclo[C(CHCH3)CHCHCHCH]*": "C to 1 Ni (×5)", "cyclo[C(CHCH2)CHCHCHCH]*": "C to 3 Ni; C to 1 Ni (×5)", "H*": "H to 3 Ni"}, "along_the_path": {"before": {"eV_against_the_top_on_the_structures_mesh": -0.52, "parting_C1–H4_Å": 1.1, "bonded": "C to 1 Ni (×5)"}, "top": {"eV_against_the_top_on_the_structures_mesh": 0.0, "parting_C1–H4_Å": 1.42, "bonded": "C to 1 Ni (×7); H to 1 Ni"}, "after": {"eV_against_the_top_on_the_structures_mesh": -0.53, "parting_C1–H4_Å": 2.44, "bonded": "C to 1 Ni (×7); H to 3 Ni"}}, "at_the_top": {"bonds_to_the_slab_Å": {"C1–Ni(s)": [2.09], "H4–Ni(s)": [1.6], "C5–Ni(s)": [2.13], "C7–Ni(s)": [1.97], "C8–Ni(s)": [2.14], "C10–Ni(s)": [2.05], "C12–Ni(s)": [2.01], "C14–Ni(s)": [2.24]}, "own_bonds_Å": {"C1–C5": 1.47, "C5–C7": 1.45, "C7–C8": 1.47, "C8–C10": 1.44, "C10–C12": 1.47, "C7–C14": 1.47, "C12–C14": 1.45}, "bader_charge_e": -0.49, "bader_charges_e": {"C1": -0.1, "C5": -0.12, "C7": -0.1, "C8": -0.14, "C10": -0.11, "C12": -0.11, "C14": -0.15}, "work_function_eV": {"clean": 5.33, "with_it": 3.89}, "d_band_centre_of_the_bonded_atoms_when_clean_eV": -1.46, "moment_of_the_cell_μB": {"clean": 41.45, "with_it": 39.51}, "largest_move_of_a_slab_atom_Å": 0.23, "wavenumbers_cm-1": "812i 74 91 102 213 268 283 296 312 381 429 525 571 599 625 718 732 750 777 842 859 869 909 948 976 1016 1046 1086 1102 1164 1200 1248 1279 1314 1332 1399 1416 1578 2938 2991 3011 3052 3064 3083 3098", "structure_Å": "C1 0.00 0.00 2.31; H2 0.11 0.99 2.77; H3 -0.71 -0.63 2.84; H4 -0.92 0.44 1.31; C5 1.25 -0.68 1.94; H6 1.28 -1.76 2.16; C7 2.54 -0.03 1.92; C8 2.83 1.41 1.98; H9 2.10 2.15 2.34; C10 4.25 1.57 2.10; H11 4.73 2.44 2.56; C12 4.88 0.25 2.07; H13 5.83 0.04 2.56; C14 3.83 -0.73 1.91; H15 3.92 -1.78 2.24; Ni(s) 0.07 -0.21 0.23; Ni(s) 2.53 -0.22 -0.04; Ni(s) 3.78 1.99 0.15; Ni(s) 5.05 -0.21 0.12"}}, "notes": ["No barrier was sought between the gas and its adsorbed state."], "run_times": ["a search for a fragment's poses with the learned potential PET-MAD (79 atoms): 730 s on 16 vCPUs (AMD EPYC).", "a search for a step's saddles with the learned potential PET-MAD (79 atoms): 1,311 s on 16 vCPUs (Intel Xeon).", "rev-vdW-DF2 search for a saddle and its ends in our DFT code, with the learned potential PET-MAD choosing the steps (79 atoms): 1,747 s on 16 vCPUs (AMD EPYC).", "rev-vdW-DF2 relaxation of a slab in our DFT code (64 atoms): 78 s on 16 vCPUs (AMD EPYC).", "rev-vdW-DF2 single point on a slab in our DFT code, with a search for lower electronic states, 3 runs (64 to 79 atoms): 145 to 775 s each on 16 vCPUs (AMD EPYC, Intel Xeon).", "r²SCAN+rVV10 single point on a slab in our DFT code, with a search for lower electronic states, 2 runs (64 to 79 atoms): 420 to 550 s each on 16 vCPUs (AMD EPYC, Intel Xeon).", "optB88-vdW single point on a slab in our DFT code, with a search for lower electronic states, 2 runs (64 to 79 atoms): 158 to 211 s each on 16 vCPUs (AMD EPYC).", "RPBE single point on a slab in our DFT code, with a search for lower electronic states, 2 runs (64 to 79 atoms): 142 to 316 s each on 16 vCPUs (AMD EPYC, Intel Xeon).", "searches for saddles and their ends with a learned potential, and not DFT (79 atoms): 20 s on one shared H100.", "rev-vdW-DF2 force constants of an adsorbate by finite differences in our DFT code, 3 runs (79 atoms): 781 to 1,151 s each on 16 vCPUs (AMD EPYC, Intel Xeon)."]}